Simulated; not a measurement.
{"material": "amorphous SiO₂/largely crystalline HfO₂ with an oxide layer of 75% Al and 25% Ge", "family": "dipole layers between amorphous silica and largely crystalline hafnia", "design": {"dopant": "Ge", "codopant": "Al", "share": 75}, "added_cations_1e14_per_cm2": {"Al": 5.44, "Ge": 1.81}, "method": "Learned potentials made this structure. NEP89 quenched the two films, and PET-MAD relaxed them, and then, with every mass set to 25 u, melted the middle of the stack at 5000 K, held it at 3200 K for 4.5 ps, cooled it to 1400 K in 9 ps and then to 100 K, and relaxed it. r²SCAN at 500 eV (PAW, Γ point, dipole correction) then relaxed it for up to 12 steps, towards 0.12 eV/Å. Atoms tagged 0 stayed where the potentials put them, and those tagged 2 moved as one body. The undoped stacks' and crystalline oxides' values were calculated beforehand in the DFT code, with the same PAW files. A threshold shift is the vacuum step of a blank, which is the same stack with a layer of HfO₂, less this stack's.", "check_against_measurements": "This method missed its check: for six elements, differences between mean shifts were 0.32 V off, where 0.25 was allowed and predicting no change gives 0.44. That supports a large change's direction, and not its size. The other quantities are unchecked. Measured with Al alone, in other stacks: +40 mV for each 10¹⁴/cm² (Suarez-Segovia et al., IEEE Electron Device Letters), and +0.12 V for 0.56 nm of its oxide (Zheng et al., IEEE Transactions on Electron Devices, 2022). No measured shift was compared for Ge.", "limits": "There is no silicon channel, gate metal or fixed charge, and the layer was put at the interface by hand. The potentials have no explicit long-range electrostatics. PET-MAD's energies favour large dipoles more than r²SCAN's do, so it probably exaggerates differences between layers. The slab's free faces can set its gap. The melt's height is fixed by an assumed volume for each oxide, which the added thickness mostly repeats.", "note": "This is one small glass. Its step scatters from glass to glass by 0.6 to 1.2 V, depending on the layer, so only the mean of many is a prediction. A state's shares are as the DFT code divides it among the atoms, and another division would give other shares.", "zero_of_the_shifts": "The blank only adds HfO₂ to HfO₂, which should shift nothing, yet its vacuum step lies 0.26 ± 0.05 V from that of the stack with no layer, for an unknown cause. So the zero of these shifts is unsure by about that much, and those from the blank were mostly more negative than the measured ones.", "threshold_shift_of_all_cells_V": {"mean": 0.224, "standard_error": 0.083, "cells": 125, "mean_from_the_stack_with_no_layer": 0.476}, "r2SCAN": {"vacuum_step_hafnia_less_silica_eV": -1.627, "slab_gap_eV": 3.972, "highest_filled_state_shares": {"O": 0.96, "Si": 0.02, "Hf": 0.01, "Al": 0.0, "Ge": 0.0}, "lowest_empty_state_shares": {"O": 0.41, "Si": 0.0, "Hf": 0.59, "Al": 0.0, "Ge": 0.0}, "threshold_shift_V": 0.038, "largest_force_left_eV_per_angstrom": 0.699, "dopants": {"Al": {"effective_coordination_number": 4.07, "oxygen_bond_angstrom": 1.771, "share_of_its_oxygens_on_Si": 0.12, "share_of_its_oxygens_on_Hf": 0.76}, "Ge": {"effective_coordination_number": 3.96, "oxygen_bond_angstrom": 1.744, "share_of_its_oxygens_on_Si": 0.12, "share_of_its_oxygens_on_Hf": 0.62}}, "Si_O_Si_bridges": 45, "oxygens_on_one_Si": 6, "O_O_bonds": 0}, "structure_from_the_learned_potentials": {"cell_angstrom": [10.5, 10.5, 29.0], "elements": "O Si O O Si O O O O O O O Si Si O O Si Si O O Si O O O O O O Si Si O Si Si O Si Si Si O Si O O O Si Si O O O O O Si Si O O Si Si O O O O O O Si O O O O Si O O O O Si O O O O Hf O O Hf O O O O O O O Hf O O O O O O Hf O O O O Hf O O O Hf Hf O O Hf Hf O O O O O O O O Hf O Hf O Hf Hf O Hf O Hf O Hf O Hf Hf O Hf O O Hf O Hf Hf O O Hf O Hf Al Al Al O Al O O O O Ge Al O O O Ge O O O O O Al", "tags": "111010100010011100000100100111111011000101011111000100100001010010110010122222112211112221212122112212111122211111121222122221212111212122211211111111111111111111111", "positions_angstrom": [[2.115, 5.213, 10.115], [1.608, 7.654, 11.931], [0.138, 1.608, 10.501], [10.174, 3.996, 5.415], [7.835, 3.87, 12.45], [6.128, 1.006, 5.893], [5.653, 1.288, 10.411], [4.032, 7.667, 8.516], [0.287, 7.834, 7.731], [8.171, 8.088, 8.081], [6.364, 9.837, 12.172], [9.475, 1.37, 5.806], [5.433, 10.312, 6.787], [3.228, 4.122, 9.727], [9.738, 8.613, 10.078], [8.995, 10.473, 11.838], [9.619, 8.668, 8.481], [2.504, 10.096, 7.049], [2.319, 4.42, 5.794], [2.261, 8.677, 6.247], [0.765, 8.012, 6.187], [7.033, 7.026, 10.16], [1.303, 0.606, 6.676], [10.314, 9.224, 5.576], [8.323, 7.94, 12.245], [5.412, 8.695, 6.47], [7.575, 3.194, 5.717], [0.836, 4.935, 11.049], [5.145, 0.099, 11.44], [4.552, 4.614, 10.537], [7.422, 6.669, 11.673], [9.093, 1.367, 10.92], [10.194, 4.371, 10.04], [4.936, 7.294, 7.212], [5.12, 4.88, 12.034], [1.418, 2.243, 11.324], [6.409, 2.52, 8.019], [6.594, 1.3, 9.081], [6.242, 6.45, 7.659], [2.628, 2.658, 10.254], [8.523, 5.543, 8.639], [9.531, 8.929, 11.645], [10.264, 0.127, 6.46], [8.122, 1.234, 9.634], [1.037, 3.671, 12.039], [2.368, 9.264, 18.021], [6.248, 3.71, 12.188], [5.959, 6.303, 12.298], [9.132, 2.937, 6.124], [0.816, 5.0, 6.047], [6.099, 10.469, 8.27], [2.233, 7.97, 10.473], [6.217, 2.586, 6.394], [9.75, 4.507, 8.513], [0.661, 6.314, 11.857], [9.269, 3.171, 7.728], [0.504, 5.069, 7.645], [4.152, 6.164, 6.336], [0.719, 6.55, 5.483], [4.344, 9.494, 10.538], [3.755, 4.588, 6.566], [2.766, 7.674, 13.025], [2.544, 9.824, 8.641], [3.454, 4.271, 8.13], [0.484, 8.782, 12.322], [7.463, 6.754, 8.652], [3.994, 4.821, 13.172], [8.6, 2.599, 11.835], [3.888, 0.28, 6.646], [4.923, 3.544, 6.068], [3.324, 8.725, 9.559], [9.679, 10.195, 7.923], [7.307, 1.224, 14.454], [2.694, 2.467, 21.565], [10.469, 2.459, 21.76], [4.098, 7.709, 22.055], [2.727, 0.71, 23.516], [7.978, 0.711, 23.516], [8.537, 4.284, 18.0], [0.067, 8.222, 16.866], [10.462, 5.956, 21.764], [7.972, 4.21, 23.53], [9.849, 7.514, 19.856], [6.938, 4.309, 19.228], [4.97, 5.98, 17.89], [8.332, 9.442, 17.658], [9.345, 4.206, 22.055], [2.722, 4.208, 23.525], [0.288, 0.704, 23.574], [3.309, 4.302, 16.165], [2.686, 5.953, 21.568], [4.453, 4.383, 19.96], [7.936, 5.954, 21.57], [5.91, 6.011, 19.744], [7.945, 2.47, 21.569], [10.469, 9.454, 21.756], [2.4, 7.193, 15.774], [9.962, 5.742, 17.962], [1.436, 2.458, 23.147], [7.975, 7.707, 23.52], [7.705, 3.115, 16.637], [5.534, 7.714, 23.585], [6.102, 7.238, 16.716], [7.454, 9.889, 13.839], [10.17, 0.589, 16.627], [9.778, 2.7, 18.059], [4.098, 4.21, 22.054], [6.687, 2.462, 23.152], [5.215, 9.458, 21.763], [1.437, 10.079, 15.29], [4.434, 0.73, 19.876], [2.686, 1.738, 15.548], [7.014, 7.358, 18.86], [9.729, 4.242, 19.991], [1.672, 1.216, 12.53], [0.284, 7.707, 23.58], [3.347, 4.735, 18.143], [5.538, 0.71, 23.577], [9.35, 7.705, 22.052], [5.531, 4.21, 23.584], [3.986, 9.383, 19.163], [4.104, 0.712, 22.051], [2.723, 7.707, 23.522], [6.682, 5.959, 23.155], [5.22, 2.462, 21.762], [5.557, 2.472, 19.49], [5.212, 5.962, 21.769], [8.763, 0.804, 18.173], [2.693, 9.457, 21.567], [0.535, 5.808, 19.666], [8.902, 7.613, 18.09], [7.02, 1.484, 18.774], [1.435, 9.454, 23.147], [9.784, 0.817, 19.868], [7.945, 9.457, 21.568], [0.613, 2.429, 19.526], [0.281, 4.206, 23.581], [9.355, 0.706, 22.05], [6.685, 9.459, 23.149], [4.374, 2.921, 17.953], [6.504, 8.903, 15.365], [1.431, 5.954, 23.151], [4.415, 7.634, 19.975], [2.792, 0.46, 13.957], [10.284, 9.58, 15.687], [4.354, 4.892, 14.86], [5.172, 9.907, 16.007], [5.065, 8.957, 17.523], [1.448, 0.895, 16.634], [5.162, 1.06, 16.222], [1.743, 1.5, 18.242], [2.05, 6.526, 18.395], [4.877, 6.586, 15.147], [1.761, 7.82, 17.209], [4.2, 2.503, 16.229], [5.401, 3.445, 15.145], [8.026, 3.905, 14.058], [4.25, 0.711, 12.638], [7.081, 2.829, 15.068], [8.316, 5.314, 11.855], [9.199, 9.308, 14.423], [3.968, 9.402, 14.81], [7.795, 6.256, 16.766], [1.745, 4.147, 19.254], [3.521, 7.716, 14.568]]}, "structure_after_r2SCAN": {"cell_angstrom": [10.5, 10.5, 29.0], "elements": "O Si O O Si O O O O O O O Si Si O O Si Si O O Si O O O O O O Si Si O Si Si O Si Si Si O Si O O O Si Si O O O O O Si Si O O Si Si O O O O O O Si O O O O Si O O O O Si O O O O Hf O O Hf O O O O O O O Hf O O O O O O Hf O O O O Hf O O O Hf Hf O O Hf Hf O O O O O O O O Hf O Hf O Hf Hf O Hf O Hf O Hf O Hf Hf O Hf O O Hf O Hf Hf O O Hf O Hf Al Al Al O Al O O O O Ge Al O O O Ge O O O O O Al", "tags": "111010100010011100000100100111111011000101011111000100100001010010110010122222112211112221212122112212111122211111121222122221212111212122211211111111111111111111111", "positions_angstrom": [[2.155, 5.164, 10.166], [1.552, 7.562, 11.856], [0.162, 1.55, 10.508], [10.174, 3.996, 5.415], [7.868, 3.835, 12.44], [6.128, 1.006, 5.893], [5.619, 1.331, 10.369], [4.032, 7.667, 8.516], [0.287, 7.834, 7.731], [8.171, 8.088, 8.081], [6.364, 9.88, 12.075], [9.475, 1.37, 5.806], [5.433, 10.312, 6.787], [3.252, 4.079, 9.718], [9.734, 8.6, 10.079], [8.996, 10.445, 11.839], [9.619, 8.668, 8.481], [2.504, 10.096, 7.049], [2.319, 4.42, 5.794], [2.261, 8.677, 6.247], [0.765, 8.012, 6.187], [7.04, 7.01, 10.164], [1.303, 0.606, 6.676], [10.314, 9.224, 5.576], [8.312, 7.915, 12.247], [5.412, 8.695, 6.47], [7.575, 3.194, 5.717], [0.834, 4.866, 11.032], [5.113, 0.166, 11.416], [4.626, 4.548, 10.456], [7.436, 6.629, 11.667], [9.116, 1.339, 10.916], [10.204, 4.295, 10.022], [4.936, 7.294, 7.212], [5.158, 4.8, 11.96], [1.453, 2.186, 11.321], [6.409, 2.52, 8.019], [6.594, 1.3, 9.081], [6.242, 6.45, 7.659], [2.645, 2.621, 10.237], [8.523, 5.543, 8.639], [9.534, 8.892, 11.65], [10.264, 0.127, 6.46], [8.116, 1.227, 9.653], [1.036, 3.612, 12.031], [2.368, 9.482, 18.058], [6.29, 3.642, 12.162], [5.978, 6.223, 12.278], [9.132, 2.937, 6.124], [0.816, 5.0, 6.047], [6.099, 10.469, 8.27], [2.201, 7.944, 10.43], [6.217, 2.586, 6.394], [9.75, 4.507, 8.513], [0.546, 6.27, 11.749], [9.269, 3.171, 7.728], [0.504, 5.069, 7.645], [4.152, 6.164, 6.336], [0.719, 6.55, 5.483], [4.268, 9.536, 10.579], [3.755, 4.588, 6.566], [2.694, 7.354, 12.938], [2.544, 9.824, 8.641], [3.454, 4.271, 8.13], [0.483, 8.718, 12.321], [7.463, 6.754, 8.652], [3.993, 4.714, 13.048], [8.643, 2.548, 11.878], [3.888, 0.28, 6.646], [4.923, 3.544, 6.068], [3.311, 8.725, 9.562], [9.679, 10.195, 7.923], [7.08, 1.237, 14.513], [2.412, 2.771, 21.367], [10.186, 2.763, 21.562], [3.816, 8.012, 21.857], [2.444, 1.014, 23.318], [7.696, 1.014, 23.318], [8.378, 4.614, 17.83], [0.024, 8.581, 16.828], [10.18, 6.259, 21.566], [7.69, 4.513, 23.333], [9.658, 7.844, 19.698], [6.731, 4.537, 19.017], [4.783, 6.244, 17.735], [8.251, 9.792, 17.473], [9.063, 4.51, 21.858], [2.44, 4.511, 23.328], [0.005, 1.008, 23.377], [3.215, 4.583, 16.014], [2.403, 6.257, 21.37], [4.244, 4.675, 19.77], [7.653, 6.257, 21.372], [5.732, 6.278, 19.575], [7.662, 2.773, 21.372], [10.186, 9.757, 21.558], [2.353, 7.46, 15.759], [9.803, 6.09, 17.795], [1.153, 2.762, 22.95], [7.692, 8.01, 23.323], [7.581, 3.039, 16.643], [5.251, 8.017, 23.387], [5.986, 7.381, 16.52], [7.464, 9.988, 13.715], [9.941, 0.976, 16.294], [9.698, 3.084, 17.817], [3.816, 4.514, 21.857], [6.404, 2.765, 22.954], [4.932, 9.762, 21.565], [1.455, 10.395, 15.324], [4.192, 1.055, 19.73], [2.303, 2.299, 15.317], [6.899, 7.559, 18.617], [9.45, 4.578, 19.789], [1.753, 1.163, 12.511], [0.001, 8.011, 23.382], [3.164, 5.0, 17.981], [5.256, 1.014, 23.38], [9.068, 8.008, 21.854], [5.249, 4.513, 23.386], [4.052, 9.68, 18.976], [3.822, 1.015, 21.853], [2.44, 8.01, 23.325], [6.4, 6.262, 22.957], [4.937, 2.766, 21.564], [5.38, 2.729, 19.327], [4.929, 6.265, 21.571], [8.505, 1.229, 17.852], [2.41, 9.761, 21.369], [0.349, 6.091, 19.508], [8.789, 7.966, 17.944], [6.689, 1.547, 18.616], [1.152, 9.758, 22.95], [9.478, 1.198, 19.613], [7.662, 9.761, 21.37], [0.426, 2.682, 19.322], [-0.002, 4.509, 23.384], [9.073, 1.01, 21.852], [6.402, 9.762, 22.952], [4.199, 3.11, 17.774], [6.426, 9.012, 15.169], [1.148, 6.257, 22.954], [4.326, 7.915, 19.804], [2.938, 0.74, 14.045], [10.271, 9.877, 15.577], [4.311, 5.016, 14.703], [5.043, 10.019, 15.696], [5.023, 9.226, 17.282], [1.171, 1.401, 16.365], [4.434, 1.127, 15.623], [1.532, 1.777, 18.022], [1.903, 6.781, 18.299], [4.79, 6.698, 14.969], [1.707, 8.139, 17.161], [3.888, 2.775, 16.062], [5.338, 3.594, 15.147], [8.024, 3.89, 14.06], [4.336, 0.89, 12.624], [6.974, 2.894, 15.034], [8.337, 5.276, 11.84], [9.194, 9.418, 14.355], [3.881, 9.419, 14.509], [7.598, 6.292, 16.564], [1.527, 4.429, 19.097], [3.396, 7.764, 14.426]]}, "run_times": ["melt and quench of 2 cells with the learned potential PET-MAD, 64 runs (165 atoms): 2,256 to 6,742 s each on 4 vCPUs (AMD EPYC, Intel Xeon).", "r²SCAN relaxation, 128 runs (165 atoms): 96 to 715 s each on 16 vCPUs (AMD EPYC, Intel Xeon).", "HSE06 single point, 4 runs (165 atoms): 383 to 537 s each on 16 vCPUs (AMD EPYC)."]}